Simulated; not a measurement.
{"film": "amorphous In–Ga oxide (In:Ga = 1:2)", "defect": "one H in an oxygen vacancy", "method": "Plane-wave PAW DFT in VASP 6.6.1, with the potentials In_d, Ga_d_GW, Zn, O and H, at 450 eV, in a periodic amorphous cell of about 72 metal atoms, made self-consistent at the one k-point (¼, ¼, ¼). Each run begins with a rough one in PBEsol, which in a charged cell gives a BRMIX warning, as it starts from neutral atoms. Every run is a single point at a structure that r²SCAN relaxed in our DFT code, in a cell that a learned potential had quenched. A defect's structure is a minimum from a search about one site. It needn't be the lowest there, nor its charge the stable one. The cell has one defect for about 100 O, and a uniform background cancels any charge. Its O are matched to the perfect film's by the least movement, which also names any vacant site, and a distance from the defect is from the nearest of that site and its H. r²SCAN and LAK are meta-GGAs, and HSE06 is a screened hybrid. A shift is a core electron's binding energy, as XPS sees it, less its element's mean in the perfect cell. An initial-state shift has no hole, and is that of the depth of r²SCAN's 1s level, for the metals too. A shift with the hole comes from the cost in total energy of taking an electron from one atom's O 1s, In 3d, Ga 2p or Zn 2p shell and out of the cell, while the valence electrons relax, without spin, and the atoms and the other core electrons are held. That cost less the 1s level's depth is set against its mean over eight O, or two atoms of that metal, drawn at random from the perfect cell, and the difference is added to the initial-state shift. A defect's cell is aligned with the perfect one on the levels of the half of the atoms that lie furthest from the defect. The atoms described are any hydroxyl's O, the nearest metal to any H on metal and, where electrons are trapped, the nearby metal or pair of metals whose spheres gain most s electrons in r²SCAN. Beside an H, those must also match the metals that hold the electrons in our DFT code. If that leaves no O or no metal, the most changed one is added, which is that within 4 Å whose 1s level the defect moves most, up or down. In, Ga and Zn count as bonded to O within 2.65, 2.35 and 2.5 Å, and to H within 2.45, 2.2 and 2.25, and H to O within 1.3.", "film's_making": "The film is modelled by 8 cubic, periodic and stoichiometric cells of 180 atoms, with no surface and no hydrogen of their own. A learned potential cooled each from a melt, at 10 K/ps from 1,900 to 700 K, at no pressure. r²SCAN relaxed the cells to zero pressure, though a cube keeps a shear stress of about 1 GPa, and aged them: it put a vacancy (neutral, and +2) or a proton at each O, or a hydride beside each metal atom, relaxed, undid that and relaxed again, and kept any form that was over 0.04 eV lower with no O–O or metal–metal bond. A wider search can still find lower ones. A sputtered or ALD film isn't made so, and its structure may differ.", "known_errors": "An initial-state shift can have the wrong sign beside a defect: in our first 450 or so defects, r²SCAN's hole added 0.4 to 1.0 eV at a hydroxyl, and took 0.3 to 1.0 eV from a metal with trapped electrons, 0.2 ± 0.1 from a hydride's metal and 0.1 ± 0.2 from an O beside a vacancy. Beside a charged defect that was alone, with no free carriers, the shifts would be roughly 0.2 eV higher for each positive charge and lower for each negative one, which can be 100% of them, and that isn't added. The few drawn atoms leave the zero of the shifts with a hole unsure by about 0.04 eV, or 8% of a shift of 0.5 eV. In five defects' cells, a cutoff of 600 eV or four k-points moved r²SCAN's shifts by at most 0.01 eV, or 2% of their mean size. Between gases, such shifts were within about 5% of those of PySCF with all electrons, though each metal had only two or three gases. No larger cell was tried, and no second code has repeated a film.", "lab_check": "Against hydroxyls' measured O 1s shifts in eight crystalline hydroxides and oxyhydroxides, r²SCAN's were 14% (0.16 eV) off on average, mostly too small, which passes our bar of 25%. LAK's and HSE06's were 12% off. In amorphous InGaZnO₄, ZnGa₂O₄ and ZnAl₂O₄, seven separations of O 1s from a metal's line, less the same in that metal's own oxide, were 92% (0.23 eV) off in r²SCAN, which misses that bar, though the sources themselves scatter by 0.1 to 0.3 eV. The shifts of metal–metal bonds in GaSe and InSe had the right sign and were 33% too small, but are too few for a test. No shift at a vacancy or a hydride was checked.", "series": "XPS shifts: single H atoms in oxygen vacancies in amorphous In–Ga oxide (In:Ga = 1:2)", "cell": {"name": "cell 6, site 92", "atoms_with_no_defect": "In24 Ga48 O108", "side_Å": 13.07, "film's_density_g/cm³": 5.82}, "charge": "+1", "hydrogen_is": "H on metal", "metals_about_the_vacant_site_in_the_perfect_film": "Ga2", "atoms_within_4_Å_of_the_defect_or_described_below,_by_their_numbers_in_this_cell,_xyz_in_Å": "the vacant site: 0.06 -0.45 -0.11; H 179: 0.00 0.00 0.00; Ga 36: -1.39 0.06 0.91; Ga 32: 0.96 1.16 -0.76; O 121: 2.29 0.00 -1.00; O 146: -2.53 0.55 -0.38; Ga 25: 2.10 -1.99 -0.86; O 165: -0.84 1.30 2.21; O 143: 2.19 -1.71 1.00; O 116: 0.71 -2.14 -2.21; O 176: 0.26 1.20 -2.51; O 115: 2.00 1.10 1.82; O 118: -1.94 -1.18 2.12; O 125: -1.55 -0.82 -2.80; O 88: 1.26 2.89 -0.30; In 19: -1.33 -2.85 -1.88; Ga 33: 0.72 0.86 3.15; O 174: -0.48 -3.53 1.20; O 175: -2.70 -2.41 -0.46; In 17: -2.02 1.32 -2.41; In 18: 1.03 -2.75 2.43; In 12: 0.47 -0.64 -3.70; Ga 71: 3.17 -0.32 1.75; O 94: 0.79 -0.97 3.54; O 141: -1.53 3.27 -1.31", "atoms": [{"line": "O 1s of atom 121", "is": "the most changed O within 4 Å", "neighbours_(and_how_many_O_each_metal_has)": "Ga at 1.78 Å (3 O), Ga at 1.88 Å (5 O), Ga at 2.01 Å (5 O)", "from_the_defect_Å": 2.45, "in_the_perfect_film": "Ga at 1.81 Å (4 O), Ga at 1.85 Å (5 O), Ga at 1.99 Å (5 O)", "moved_from_there_Å": 0.16, "initial-state_shift_in_r²SCAN_eV": 0.17, "of_which_the_change_from_the_perfect_film_eV": 0.36, "shift_with_the_hole_eV": {"r²SCAN": 0.21, "LAK": 0.19, "HSE06": 0.22}}, {"line": "Ga 2p of atom 36", "is": "the nearest metal to an H on metal", "neighbours": "O at 1.78, 1.82 and 1.88 Å; H at 1.67 Å; nearest metal Ga at 2.93 Å", "from_the_defect_Å": 1.67, "in_the_perfect_film": "O at 1.79, 1.81, 1.82 and 1.93 Å; nearest metal Ga at 2.98 Å", "moved_from_there_Å": 0.16, "initial-state_shift_in_r²SCAN_eV": 0.66, "of_which_the_change_from_the_perfect_film_eV": 1.06, "shift_with_the_hole_eV": {"r²SCAN": 0.45, "LAK": 0.44, "HSE06": 0.5}}], "other_atoms_within_4_Å": {"columns": "the atom (and its neighbours), its distance from the defect in Å, its initial-state shift in r²SCAN, and the change in that from the perfect film, in eV", "rows": ["Ga 32 (3 O and 1 H, was 4 O) 1.69 0.97 0.83", "O 146 (In2Ga) 2.61 0.01 0.35", "Ga 25 (5 O) 2.66 -0.04 0.05", "O 165 (Ga3) 2.69 0.37 0.21", "O 143 (InGa2) 2.71 0.23 0.17", "O 116 (In3Ga) 2.77 0.68 0.10", "O 176 (In2Ga2) 2.80 0.91 0.27", "O 115 (InGa2) 2.92 0.56 0.09", "O 118 (InGa2) 3.08 0.35 0.33", "O 125 (In3Ga) 3.16 -0.13 0.01", "O 88 (InGa3) 3.17 0.90 0.19", "In 19 (5 O) 3.29 0.41 -0.01", "Ga 33 (4 O) 3.34 0.24 0.10", "O 174 (In3) 3.39 -0.36 0.07", "O 175 (In2Ga) 3.41 0.05 0.02", "In 17 (7 O) 3.41 -0.07 0.05", "In 18 (6 O) 3.57 -0.17 0.05", "In 12 (5 O) 3.61 0.74 0.10", "Ga 71 (4 O) 3.63 0.47 0.12", "O 94 (In2Ga) 3.75 -0.15 0.02", "O 141 (InGa2) 3.84 -0.16 0.05"]}, "initial-state_shifts_in_r²SCAN_of_the_cell's_107_O": {"mean_change_from_the_perfect_film_of_the_14_within_4_Å_eV": 0.16, "greatest_eV": {"here": 0.96, "at_the_same_sites_in_the_perfect_film": 0.97}, "number_over_+0.8_eV": {"here": 3, "at_the_same_sites_in_the_perfect_film": 2}}, "rough_addition_to_the_shifts_beside_the_defect_if_it_were_alone,_with_no_background_or_free_carriers,_as_a_point_charge_in_the_film's_calculated_static_permittivity_eV": 0.2, "mean_seconds_for_one_hole_on_16_vCPUs,_with_the_last_two_starting_from_r²SCAN's_orbitals": {"the start in PBEsol": 278, "r²SCAN": 404, "LAK": 552, "HSE06": 3454}, "run_times": ["r²SCAN ground state, with core levels and field gradients, in VASP, 2 runs (180 atoms): 740 to 742 s each on 16 vCPUs (AMD EPYC, Intel Xeon).", "single points with a core hole in r²SCAN, then LAK, then HSE06, in VASP, 2 runs (180 atoms): 3,454 to 5,924 s each on 16 vCPUs (AMD EPYC).", "LAK ground state, with core levels and field gradients, in VASP (180 atoms): 695 s on 16 vCPUs (AMD EPYC).", "HSE06 ground state, with core levels and field gradients, in VASP (180 atoms): 3,638 s on 16 vCPUs (AMD EPYC)."]}